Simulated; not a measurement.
{"formula": "YTiO3", "space_group": "Pnma", "property": "the optical frequencies, with the atoms that move in each", "method": {"name": "lattice dynamics at Γ, starting from the crystal as relaxed in r²SCAN0", "program": "our DFT code", "run_in": "r²SCAN0", "as_run": ["Our DFT code calculated the vibrations at Γ from displacements in r²SCAN0, for the relaxed crystal, in its magnetic order. The force constants come from a coarser k-mesh than usual, on which soft polar vibrations come out too soft."], "in_general": "The harmonic frequencies at the zone centre of the primitive cell are calculated in the ground state's own method and magnetic order, for a metal or an insulator. They leave out the longitudinal shift, anharmonicity and the rest of the zone, so they can't show that a crystal is stable. Against 15 or more crystals' measurements, r²SCAN's and HSE06's highest frequency was typically 2 or 3% off, more if soft. Our DFT code gives the force constants, or VASP the forces on displaced atoms, from which our own scripts take them. The scripts impose the crystal's symmetry and the acoustic sum rule, and find the modes."}, "notes": ["Our DFT code calculated the vibrations at Γ from displacements in r²SCAN0, for the relaxed crystal, in its magnetic order. The force constants come from a coarser k-mesh than usual, on which soft polar vibrations come out too soft."], "values": {"lowest_optical_vibration_at_Γ_in_cm⁻¹": 115, "highest_vibration_at_Γ_without_the_longitudinal_shift_in_cm⁻¹": 702}, "structure": {"cell": {"a": 5.687, "b": 7.569, "c": 5.313}, "sites": [["Y", "4c", 0.0742, 0.25, 0.4774], ["Ti", "4a", 0, 0, 0], ["O", "4c", 0.4567, 0.25, 0.6228], ["O", "8d", 0.1895, 0.5581, 0.6907]], "relaxed_in": "r²SCAN0", "starting_structure": "a measured one from the Crystallography Open Database"}, "notes_on_the_results": {"notes": ["Optical vibrations at Γ in cm⁻¹, each with the element that has the largest share of its kinetic energy: 115 (76% Y), 140 (73% Y), 146 (92% Y), 150 (90% Y), 152 (94% Y), 155 (74% Y), 155 (83% Y), 166 (54% O), 169 (87% Y), 184 (45% O), 209 (72% Ti), 211 (43% Y), 223 (96% Y), 228 (98% O), 236 (90% Ti), 243 (46% Y), 260 (100% O), 275 (88% O), 278 (57% Ti), 285 (62% O), 298 (94% O), 309 (96% O), 318 (83% O), 319 (73% Ti), 320 (97% O), 330 (93% O), 332 (60% Ti), 342 (60% O), 348 (91% O), 356 (89% Ti), 357 (75% O), 365 (67% Ti), 371 (46% O), 387 (50% Ti), 392 (54% O), 395 (75% O), 427 (98% O), 435 (64% O), 437 (65% Ti), 454 (97% O), 459 (100% O), 471 (65% O), 496 (99% O), 500 (89% O), 500 (95% O), 508 (89% O), 524 (97% O), 529 (99% O), 530 (94% O), 539 (100% O), 540 (92% O), 544 (96% O), 558 (89% O), 578 (74% O), 667 (100% O), 675 (96% O), 702 (100% O). In a polar crystal these are the transverse frequencies.", "Each element's frequency in cm⁻¹, if one of its atoms moved in every primitive cell, all in step, with the other atoms held, as a root mean square over sites and directions: Y 197, Ti 335 and O 438. The root mean square of all the frequencies at Γ, with the three acoustic ones as zero, is 382 cm⁻¹."]}, "run_times": {"this_calculation": ["Our DFT code, r²SCAN0 finite-difference Γ-point phonons with their ground state (20 atoms, 24 k-points, spin-polarised): 39 min on 32 vCPUs (AMD EPYC)."]}}